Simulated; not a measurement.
{"formula": "ZrVSi", "space_group": "P4/nmm", "property": "a calculation that gave no result", "of": {"calculation": "the spins' linear response", "settings": {"transition": "Néel", "functional": "r2SCAN"}}, "method": {"name": "the spins' linear response, for the crystal as relaxed in r²SCAN", "program": "dft"}, "caution": "The crystal's structure or ground state is in some doubt; see the notes after the results.", "structure": {"origin_choice": 2, "cell": {"a": 3.678, "c": 7.233}, "sites": [["Zr", "2c", 0.25, 0.25, 0.3591], ["V", "2a", 0.75, 0.25, 0], ["Si", "2c", 0.25, 0.25, 0.756]], "relaxed_in": "r²SCAN", "starting_structure": "a measured one from the Crystallography Open Database"}, "ground_state": {"method": "r²SCAN", "program": "dft", "energy_above_hull_meV_per_atom": 0, "magnetic_order": "antiferromagnetic", "kind_of_order_is_decided_in_this_method": false}, "notes_on_the_results": {"notes": ["The calculation in r²SCAN gave no ordering temperature. In this calculation the moments die, so there is nothing to couple.", "The remaining notes are on the crystal's structure and ground state.", "The magnetic order is undecided, since the lowest states are too close to rank with confidence. Only some starts reach its moments, and DFT often gives such a metal moments that the real one lacks, so this one's may not be real."]}, "run_times": {"this_calculation": ["r²SCAN single point (12 atoms, 72 k-points, spin-polarised, light settings): 57 s on 4 vCPUs (AMD EPYC)."]}}